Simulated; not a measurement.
{"subject": "Segregation of Cl in place of Ni to the coincidence interface of Si-terminated NiSi2(111) with Ti-terminated TiN(111)", "series": ["Guests in place of Ni at the coincidence interface of Si-terminated NiSi2(111) with Ti-terminated TiN(111), in which the guest changes", "Cl in place of Ni at the interfaces of NiSi2 (fluorite), in which the other material or the faces that meet changes"], "method": "Plane-wave PAW r²SCAN, at a cutoff of 510 eV, with no spin–orbit coupling, zero-point energy or entropy. The periodic cell has 189 sites and one guest for every 0.88 nm² of the interface, 10.1 Å from its images. Its size is fixed, and its second interface, whose atoms are held, is 16.0 Å away across the NiSi2. The learned potential PET-MAD proposed forms at the interface from 30 starts. r²SCAN relaxed 3 of those forms, mostly the likeliest to be lowest. The perfect crystal, in a cell of 96 sites, was searched likewise. Throughout, the perfect crystal included, the guest replaces one Ni atom. It may prefer another sort of site, which isn't compared here. A guest beside a vacancy wasn't tried, and a large one may lie lower there. Nor was it tried on the sites of the TiN or inside that, where it may lie lower. Relaxations ran to 0.015 eV/Å, looser than the program's default, on 4 k-points with a Gaussian smearing of 0.25 eV. Each energy is a single point on 27 k-points, at a smearing of 0.15 eV, with a search for lower electronic states, extrapolated to no smearing. In those the program solves a few k-points and interpolates to the rest, which isn't its default, and the search's trials take a coarser mesh. The other cells' meshes are about as dense. The other methods are such single points on r²SCAN's lowest structures, scaled to their own volume of NiSi2: PBEsol (480 eV, lengths × 1.0007) and RPBE (480 eV, lengths × 1.0174). Neighbours are an element's atoms up to 1.25 times as far as its nearest. A segregation energy is a form's energy less that of the guest's lowest form in the perfect crystal, so a negative one means that the interface binds it. Whether the guest would dissolve or precipitate isn't tested.", "known_errors": "In our tests on 6 cases at interfaces, twice the area moved the lowest segregation energy by 0.04 eV on average (8% of the mean size, and at most 0.11 eV), and the change in the work of separation by 0.07 eV on average (8% of the mean size, and at most 0.18 eV). Harder searches on other potentials found a form over 0.05 eV lower, in the bulk or at the interface, in none of 20 random cases, and on the faces in 4 of 20. None of those tests had a compound wire or SiO2. ", "lab_check": "Too few measurements could be compared to pass or fail our segregation energies at interfaces. Against the only one, a loosely measured enthalpy at Al's interface with Al₂O₃, r²SCAN bound the guest too weakly, by 57% of the measured size.", "clean_interface": {"method": "r²SCAN", "surface_cells_of_wire_and_partner": [7, 12], "angle_between_their_shortest_lattice_vectors_deg": 10.9, "wire_strain_percent": 0, "partner_principal_strains_percent": [-2.8, -2.8], "wire_thickness_A": 16.0, "partner_thickness_A": 9.5, "wire_atoms_in_a_full_layer": 21, "wire_atoms_added_at_the_interface": 0, "wires_outer_layers": [{"atoms": 21, "spacing_from_the_partners_first_layer_A": 2.79}], "pairs_across_the_interface": {"Ni-N": {"shortest_A": 3.99}, "Ni-Ti": {"shortest_A": 2.99, "within_3.41_A": {"pairs_per_nm2": 13.7, "mean_A": 3.09}}, "Si-N": {"shortest_A": 3.36}, "Si-Ti": {"shortest_A": 2.43, "within_3.25_A": {"pairs_per_nm2": 27.3, "mean_A": 2.75}}}, "a_layer_of_the_wire": "It has 3 planes, over which its values are means. The outermost plane is 2.09 Å from the partner's first layer.", "work_of_separation_J_m2": 3.46, "work_of_adhesion_against_a_perfect_face_J_m2": 3.46, "work_of_parting_one_layer_within_the_wire_J_m2": 2.17, "found_by": "learned potentials' searches over translations and the number of the wire's formula units, with the lowest forms relaxed in r²SCAN. The orientation and termination were chosen, and the interface was kept sharp."}, "in_the_perfect_crystal": [{"form": "in place of Ni", "r²SCAN": {"site_without_the_guest": {"neighbours": "8 Si at a mean 2.33 Å", "Voronoi_volume_A3": 11.0}, "guest_off_that_site_A": 1.21, "guest_to_neighbours_A": {"Si": [2.15, 2.15, 2.44, 2.44]}, "guest_Voronoi_volume_A3": 15.1, "largest_move_of_the_host_A": 0.54, "guest_Bader_charge_e": -1.11, "guest_Hirshfeld_moment_muB": 0.0}, "PBEsol": {"guest_Hirshfeld_moment_muB": 0.0}, "RPBE": {"guest_Hirshfeld_moment_muB": 0.0}}], "at_the_interface": [{"form": "in place of Ni, 0.5 Å from the plane (the roomiest site)", "such_places_per_nm2": 3.41, "r²SCAN": {"site_without_the_guest": {"neighbours": "7 Si at a mean 2.37 Å and 4 Ti at a mean 3.41 Å", "Voronoi_volume_A3": 12.9}, "guest_off_that_site_A": 1.47, "guest_to_neighbours_A": {"Ti": [2.29, 2.32, 2.42], "Si": [2.6, 2.68, 2.8, 2.99, 3.24]}, "guest_Voronoi_volume_A3": 15.8, "largest_move_of_the_host_A": 0.81, "guest_Bader_charge_e": -0.89, "guest_Hirshfeld_moment_muB": 0.0, "segregation_energy_eV": -3.08}, "PBEsol": {"guest_Hirshfeld_moment_muB": 0.0}, "RPBE": {"guest_Hirshfeld_moment_muB": 0.0}}, {"form": "off its site, 0.6 Å from the plane, with one Ni site (the tightest) left empty 1.9 Å away", "such_places_per_nm2": 3.41, "r²SCAN": {"site_without_the_guest": {"neighbours": "7 Si at a mean 2.28 Å and 1 Ti at a mean 3.03 Å", "Voronoi_volume_A3": 11.2}, "guest_off_that_site_A": 1.86, "guest_to_neighbours_A": {"Ti": [2.36, 2.4, 2.4], "Si": [2.83, 2.98, 3.03, 3.21, 3.38], "Ni": [3.05, 3.12], "N": [3.23, 3.28, 3.29]}, "guest_Voronoi_volume_A3": 17.2, "largest_move_of_the_host_A": 2.51, "guest_Bader_charge_e": -0.85, "guest_Hirshfeld_moment_muB": 0.0, "segregation_energy_eV": -2.87}}, {"form": "in place of Ni, 0.6 Å from the plane", "such_places_per_nm2": 1.14, "r²SCAN": {"site_without_the_guest": {"neighbours": "7 Si at a mean 2.35 Å and 3 Ti at a mean 3.11 Å", "Voronoi_volume_A3": 12.0}, "guest_off_that_site_A": 1.08, "guest_to_neighbours_A": {"Ti": [2.39, 2.39, 2.4], "Si": [2.79, 2.79, 2.79, 3.08, 3.08, 3.09, 3.29], "N": [3.3, 3.3, 3.3]}, "guest_Voronoi_volume_A3": 16.1, "largest_move_of_the_host_A": 0.58, "guest_Bader_charge_e": -0.9, "guest_Hirshfeld_moment_muB": 0.0, "segregation_energy_eV": -2.26}}], "lowest_form": {"segregation_energy_eV": {"r²SCAN": -3.08, "PBEsol": -2.9, "RPBE": -2.78}, "agreement": "The methods agree on the sign. In r²SCAN, PBEsol and RPBE the interface binds the guest. They span 0.30 eV, or 10% of the largest."}, "cohesion": {"method": "The cell is parted between its two materials by 13 Å of vacuum, with a dipole correction, and relaxed. The change in the work of separation is the guest's energy on the faces less that in its lowest form at the interface (Rice and Wang's measure), so a positive one strengthens it and a negative one embrittles it. This is ideal brittle parting, with no plasticity, and it matters only as far as the guest gathers there. r²SCAN relaxed 2 of the potential's forms on the faces. The two materials stay joined at the cell's second interface.", "lab_check": "This sort missed its lab check, of the sign of a guest's effect on adhesion. With the guest in the lowest form that counted on either face, r²SCAN (in some cases r²SCAN+rVV10) had the right sign in 12 of 13 cases where it lowers a measured adhesion, and in 6 of 11 where it raises one (3 of 11 before we found values on oxides' faces unsound, and stopped counting them). With the guest kept on the wire's face those were 9 of 13 and 9 of 11. Most of the measurements are loose, and a bare face can be far more reactive than a real one.", "doubts": ["Some of these results are doubtful; see the notes after them."], "with_the_guest_on_the_face_of_the_wire": {"form": "2.0 Å beyond the outermost plane of the face of NiSi2, with one Ni site left empty 3.2 Å away", "r²SCAN": {"site_without_the_guest": {"neighbours": "7 Si at a mean 2.31 Å"}, "guest_off_that_site_A": 3.22, "guest_to_neighbours_A": {"Si": [2.07]}, "largest_move_of_the_host_A": 0.14, "guest_Bader_charge_e": -0.77, "guest_Hirshfeld_moment_muB": 0.0, "change_in_work_function_eV": 0.24, "segregation_energy_eV": -5.55}, "PBEsol": {"guest_Hirshfeld_moment_muB": 0.0}, "RPBE": {"guest_Hirshfeld_moment_muB": 0.0}, "change_in_work_of_separation_eV_per_guest": {"r²SCAN": -2.48, "PBEsol": -1.91, "RPBE": -2.23}, "at_this_coverage": {"r²SCAN": {"J_m2": -0.45, "percent_of_the_clean_work": -13.1}}, "agreement": "The methods agree on the sign. In r²SCAN, PBEsol and RPBE it lowers the work of this parting, which isn't the easiest. They span 0.57 eV, or 23% of the largest."}, "with_the_guest_on_the_face_of_the_other_material": {"form": "1.8 Å beyond the outermost plane of the face of TiN, with one Ni site left empty on the other face", "r²SCAN": {"site_without_the_guest": {"neighbours": "7 Si at a mean 2.31 Å"}, "guest_to_neighbours_A": {"Ti": [2.49, 2.49, 2.5], "N": [3.41, 3.42, 3.42]}, "largest_move_of_the_host_A": 0.14, "guest_Bader_charge_e": -0.81, "guest_Hirshfeld_moment_muB": 0.11, "change_in_work_function_eV": -0.13, "segregation_energy_eV": -7.09}, "PBEsol": {"guest_Hirshfeld_moment_muB": 0.08}, "RPBE": {"guest_Hirshfeld_moment_muB": 0.09}, "change_in_work_of_separation_eV_per_guest": {"r²SCAN": -4.01, "PBEsol": -3.62, "RPBE": -3.69}, "at_this_coverage": {"r²SCAN": {"J_m2": -0.73, "percent_of_the_clean_work": -21.1}}, "agreement": "The methods agree on the sign. In r²SCAN, PBEsol and RPBE it lowers the work of separation of the interface. They span 0.39 eV, or 10% of the largest."}, "notes_on_the_results": {"doubts": ["In r²SCAN, PBEsol and RPBE, on the faces, the cell without the guest is magnetic, and the guest can change its moments.", "The clean NiSi2 parts more easily within itself, so this isn't where the joint would break, and its own atoms may also gain by staying on the other face."]}}, "structure": {"about": "The lowest form at the interface, relaxed in r²SCAN, in Å, from the guest outwards. The interface is normal to z.", "cell": [[9.52, 3.298, 0.0], [-7.616, 6.596, 0.0], [0.0, 0.0, 25.485]], "atoms": "Cl 0.00 0.00 0.00; Ti 1.51 0.47 1.66; Ti -1.36 1.00 1.59; Ti -0.43 -1.79 1.57; Si -0.20 -1.15 -2.33; Si -2.63 0.12 -0.52; Si 2.71 -0.61 -0.29; Si 1.85 2.29 -0.50; N 0.21 1.56 2.77; N 1.16 -1.23 2.72; Ni 1.76 -2.19 -1.58; Ni -2.12 -2.07 -1.28; Si -0.11 -3.18 -0.60; N -1.70 -0.67 2.71; Si -0.44 3.28 -0.62; Ti 0.57 3.19 1.62; Si -2.00 2.12 -2.18; Ti 2.43 -2.34 1.50; Si -0.17 0.98 -3.57; Ti -3.26 -1.29 1.53; Ti -0.11 -0.12 3.96; Ni 3.69 1.13 -1.28; N 3.09 0.96 2.79; N -2.65 2.11 2.66; N -0.72 -3.44 2.71; Si 3.68 -1.11 -2.37; Ti 3.41 2.58 1.63; Ni -4.08 1.24 -1.69; Ti -2.29 3.76 1.42; Ti 4.34 -0.12 1.61; Ti -4.18 1.48 1.38; Si -4.06 -1.06 -2.19; Si 1.70 -2.25 -3.84; Si -2.12 -2.24 -3.66; Ni -0.24 -1.24 -4.63; Ti 1.82 2.08 3.96; Ti -1.06 2.64 3.92; Ti 2.76 -0.69 3.95; Ti -2.96 0.43 3.91; Ti 0.86 -2.87 3.92; Si 3.64 -3.29 -0.66; Ti -1.98 -2.32 3.94; N 2.17 3.72 2.75; N -0.74 4.30 2.70; N 4.03 -1.79 2.69; Si 3.54 1.11 -3.62; N -4.50 -0.13 2.69; Ni 1.67 2.11 -4.51; N 1.49 0.41 5.19; Ni -2.06 2.11 -4.55; N -1.39 0.97 5.19; N -0.42 -1.78 5.21; Si 1.67 -0.06 -5.30; Si 5.55 -0.06 -0.62; Si -2.09 -0.07 -5.30; Si -4.04 1.06 -3.89; Si -5.78 0.44 -0.53; Si 1.66 4.27 -3.59; Ni 3.60 -1.13 -4.60; N 0.52 3.19 5.19; Ni 5.50 -2.20 -1.59; Ni -4.00 -1.18 -4.52; Si -0.17 3.25 -5.26; N 2.45 -2.34 5.20; N -3.26 -1.23 5.21; Ti 0.87 4.83 3.92; Ti 4.69 1.51 3.95; Si -0.23 -3.42 -5.33; Ti -3.91 3.17 3.88; N 5.97 0.39 2.73; Ti 0.20 1.52 6.42; N -5.48 2.59 2.65; Ti 1.16 -1.25 6.47; N 3.42 2.63 5.19; Ti -1.69 -0.68 6.51; N 4.37 -0.14 5.20; N -2.33 3.72 5.19; Si -6.02 2.24 -2.26; N -4.22 1.53 5.19; Ti 5.63 -1.23 3.92; Si -0.19 -1.21 -6.89; Ti -5.78 0.98 3.92; Si 5.52 -2.28 -3.83; Ti 3.09 0.96 6.42; Ti -2.64 2.07 6.47; Si 1.71 2.11 -6.81; Si -4.01 3.22 -5.26; Ti -0.74 -3.41 6.50; Ti 7.23 -0.66 1.44; Si -2.05 2.12 -6.84; Ti -7.07 2.04 1.53; Si 5.51 -0.05 -5.29; N -0.13 -0.10 7.69; Ti 2.13 3.74 6.42; Si 7.41 -1.03 -2.12; Ti -0.75 4.30 6.47; Ni -5.98 2.12 -4.57; Ni 1.70 -0.09 -7.64; Ti 4.03 -1.78 6.48; Si 3.61 -1.16 -6.87; Ti -4.51 -0.12 6.47; Ni -2.08 -0.06 -7.63; Si -5.95 -0.10 -5.25; Si -3.97 -1.19 -6.83; N 1.80 2.08 7.56; Ni -7.90 1.23 -1.24; N 2.74 -0.69 7.65; N -1.06 2.65 7.65; Ni -0.16 3.24 -7.61; N 0.85 -2.86 7.73; N -2.97 0.43 7.73; N -2.00 -2.32 7.77; Ni -0.17 -3.42 -7.67; Si -0.17 1.04 -8.40; Ni 7.41 -1.12 -4.48; Ti 5.94 0.43 6.50; Ti 1.48 0.47 8.70; Si 1.75 -2.30 -8.38; Si -2.08 -2.29 -8.33; Ti -5.49 2.63 6.47; N 7.21 -0.67 5.20; Ti -1.42 1.03 8.84; N -7.07 2.09 5.19; Ti -0.41 -1.72 8.93; N 4.66 1.50 7.69; Ni -3.98 3.21 -7.56; N 0.88 4.84 7.69; N -3.91 3.18 7.70; Si 3.62 1.00 -8.40; Ti 0.57 3.16 8.70; Si -5.91 2.09 -6.86; Si -3.99 1.02 -8.37; Ni 5.53 -0.10 -7.63; Ti 2.47 -2.30 8.95; Ni -5.88 -0.12 -7.60; Ti -3.32 -1.24 8.93; N 5.62 -1.23 7.73; N -5.79 0.97 7.65; Ti 3.36 2.60 8.70; Ti 4.32 -0.19 8.84; Ti -2.32 3.69 8.95; Ti -4.26 1.55 8.95; Si 1.75 -0.10 -9.96; Si -2.05 -0.08 -9.94; Si 7.44 -1.17 -6.82; Si 5.53 -2.30 -8.37; Si -0.13 3.21 -9.94; Si -0.12 -3.43 -9.96; Ni -0.14 1.04 -10.73; Ni -2.05 -2.30 -10.59; Ni 1.80 -2.31 -10.69; Si -3.95 3.19 -9.89; Si 1.80 -0.28 10.97; Si -1.97 -0.29 10.95; Ni 3.63 0.98 -10.74; Si 5.55 -0.12 -9.93; Si -0.14 -1.21 -11.37; Si -0.23 3.26 10.97; Ni -3.96 1.03 -10.69; Si -0.26 -3.37 10.95; Ti -7.02 2.09 8.84; Si -7.76 0.98 -8.42; Ti 7.24 -0.70 8.93; Si -5.85 -0.12 -9.94; Ni 1.80 2.08 11.43; Si -2.04 2.08 -11.53; Ni -0.10 -1.26 11.89; Si 1.77 2.08 -11.64; Ni -2.05 2.03 11.63; Si -3.91 3.18 11.00; Si -3.94 -1.21 -11.38; Si 3.69 -1.21 -11.53; Ni 5.55 -2.33 -10.69; Ni 3.77 -1.23 11.63; Si -5.68 -0.05 10.97; Si 5.74 -0.01 10.95; Si -0.10 0.99 12.38; Ni -3.88 -1.20 11.89; Si 1.83 -2.32 12.47; Si 3.69 0.97 12.38; Si -2.00 -2.32 12.60; Si -5.85 2.10 -11.53; Si -3.92 1.00 12.47; Ni -5.83 2.13 11.63; Ni -7.72 0.96 -10.75; Si 7.48 -1.20 -11.38; Si 5.60 -2.34 12.47; Ni 7.48 -1.20 11.89; Si -7.71 0.97 12.38"}, "run_times": ["relaxations with the learned potential PET-MAD, which propose the guest's sites, 3 runs (96 to 189 atoms): 83 to 435 s each on 16 vCPUs (AMD EPYC, Intel Xeon).", "r²SCAN relaxation, 10 runs (96 to 189 atoms): 94 to 3,512 s each on 8 vCPUs (AMD EPYC, Intel Xeon).", "r²SCAN single point, with a search for lower electronic states, in the DFT code, 2 runs (96 atoms): 442 to 1,111 s each on 8 vCPUs (AMD EPYC, Intel Xeon).", "PBEsol stresses of the perfect crystal, for its lattice, in the DFT code (3 atoms): 6 s on 16 vCPUs (AMD EPYC).", "PBEsol single point, with a search for lower electronic states, in the DFT code, 2 runs (96 atoms): 231 to 351 s each on 8 vCPUs (AMD EPYC, Intel Xeon).", "RPBE stresses of the perfect crystal, for its lattice, in the DFT code (3 atoms): 6 s on 16 vCPUs (AMD EPYC).", "RPBE single point, with a search for lower electronic states, in the DFT code, 2 runs (96 atoms): 277 to 1,039 s each on 8 vCPUs (AMD EPYC, Intel Xeon).", "r²SCAN single point, with a search for lower electronic states, in the DFT code, 3 runs (189 atoms): 1,089 to 2,141 s each on 16 vCPUs (AMD EPYC, AMD EPYC 9755, Intel Xeon 6975P-C).", "r²SCAN single point, with a search for lower electronic states, in the DFT code (189 atoms): 60 s on one H100.", "PBEsol single point, with a search for lower electronic states, in the DFT code (189 atoms): 647 s on 16 vCPUs (Intel Xeon).", "PBEsol single point, with a search for lower electronic states, in the DFT code, 2 runs (189 atoms): 32 to 86 s each on one H200.", "RPBE single point, with a search for lower electronic states, in the DFT code (189 atoms): 1,240 s on 16 vCPUs (AMD EPYC 9755).", "RPBE single point, with a search for lower electronic states, in the DFT code, 2 runs (189 atoms): 36 to 84 s each on one H200.", "r²SCAN relaxation (189 atoms): 30 s on one H200.", "r²SCAN relaxation, 3 runs (189 atoms): 1,038 to 1,189 s each on 16 vCPUs (AMD EPYC, Intel Xeon).", "r²SCAN single point, with a search for lower electronic states, in the DFT code (189 atoms): 219 s on one H200.", "r²SCAN single point, with a search for lower electronic states, in the DFT code, 2 runs (189 atoms): 4,625 to 6,008 s each on 32 vCPUs (AMD EPYC 9755, Intel Xeon).", "PBEsol single point, with a search for lower electronic states, in the DFT code, 2 runs (189 atoms): 1,779 to 2,193 s each on 32 vCPUs (Intel Xeon).", "RPBE single point, with a search for lower electronic states, in the DFT code, 2 runs (189 atoms): 2,721 to 3,150 s each on 32 vCPUs (AMD EPYC 9755)."]}